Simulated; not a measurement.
{"formula": "Ca4MgAu", "space_group": "F-43m", "property": "shifts of the vibrations at Γ with pressure", "method": {"name": "harmonic modes at Γ, from force constants by perturbation theory in r²SCAN, in cells with 2% less and more volume, with the shape and atoms relaxed", "program": "The DFT code, with our own scripts for the modes and their slopes", "known_error": "In our only test on a metal, Sb, the slope was nearly twice the measured one, while in 14 insulators without moments, half of 62 measured slopes, all under 10 cm⁻¹ per GPa, were met within 0.4."}, "notes": ["A Grüneisen parameter is −d ln ν/d ln V, and a slope is that times the frequency over the bulk modulus, both at zero pressure and 0 K.", "Under 50 cm⁻¹ neither a Grüneisen parameter nor a slope counts as a value, since a small error in the forces can change them much.", "In our tests, two codes' Grüneisen parameters differed by up to 0.15 for lines above 170 cm⁻¹, and mostly by up to 0.4 for those from 90 to 150, and none under 90 was compared. For a line near 90 cm⁻¹ that pressure softens fast, they were −5.9 and −4.4.", "In our tests on 20 non-magnetic metals in r²SCAN, 1.5 times the k-points along each axis changed the highest line's Grüneisen parameter by 3% or less in 18, and by 10 and 14% in the other two.", "The k-points can move a metal's low modes far: in our tests a denser mesh raised one by half in one metal, and made a large imaginary one real in another.", "The values leave out spin–orbit coupling."], "caution": "Some of these results are doubtful; see the notes after them.", "values": {"highest_mode_slope_cm-1_per_GPa": 11.4, "highest_mode_gruneisen_parameter": 1.57, "least_gruneisen_parameter_of_modes_from_50_cm-1": 0.3, "modes": [{"frequency_cm-1": 27, "symmetry": "E", "allowed_in": "Raman", "gruneisen_parameter": null, "slope_cm-1_per_GPa": null, "kinetic_energy_and_motion": "Au 64%, Ca 36%"}, {"frequency_cm-1": 31, "symmetry": "T1", "allowed_in": "neither Raman nor infrared", "gruneisen_parameter": null, "slope_cm-1_per_GPa": null, "kinetic_energy_and_motion": "Au 84%, Ca 16%"}, {"frequency_cm-1": 47, "symmetry": "T2", "allowed_in": "Raman and infrared", "gruneisen_parameter": null, "slope_cm-1_per_GPa": null, "kinetic_energy_and_motion": "Au 61%, Ca 38%"}, {"frequency_cm-1": 72, "symmetry": "T2", "allowed_in": "Raman and infrared", "gruneisen_parameter": 0.8, "slope_cm-1_per_GPa": 2.0, "kinetic_energy_and_motion": "Au 66%, Ca 27%"}, {"frequency_cm-1": 73, "symmetry": "A1", "allowed_in": "Raman", "gruneisen_parameter": 0.6, "slope_cm-1_per_GPa": 1.4, "kinetic_energy_and_motion": "Au 92%"}, {"frequency_cm-1": 76, "symmetry": "T1", "allowed_in": "neither Raman nor infrared", "gruneisen_parameter": 0.3, "slope_cm-1_per_GPa": 0.8, "kinetic_energy_and_motion": "Ca 89%"}, {"frequency_cm-1": 85, "symmetry": "E", "allowed_in": "Raman", "gruneisen_parameter": 1.1, "slope_cm-1_per_GPa": 3.1, "kinetic_energy_and_motion": "Ca 77%, Au 21%"}, {"frequency_cm-1": 98, "symmetry": "E", "allowed_in": "Raman", "gruneisen_parameter": 1.0, "slope_cm-1_per_GPa": 3.3, "kinetic_energy_and_motion": "Ca 82%"}, {"frequency_cm-1": 103, "symmetry": "T1", "allowed_in": "neither Raman nor infrared", "gruneisen_parameter": 1.1, "slope_cm-1_per_GPa": 3.8, "kinetic_energy_and_motion": "Ca 81%, Mg 18%"}, {"frequency_cm-1": 109, "symmetry": "T2", "allowed_in": "Raman and infrared", "gruneisen_parameter": 1.3, "slope_cm-1_per_GPa": 4.9, "kinetic_energy_and_motion": "Ca 95%"}, {"frequency_cm-1": 118, "symmetry": "T2", "allowed_in": "Raman and infrared", "gruneisen_parameter": 1.0, "slope_cm-1_per_GPa": 4.0, "kinetic_energy_and_motion": "Ca 58%, Mg 30%"}, {"frequency_cm-1": 127, "symmetry": "T2", "allowed_in": "Raman and infrared", "gruneisen_parameter": 1.4, "slope_cm-1_per_GPa": 6.2, "kinetic_energy_and_motion": "Ca 77%, Mg 22%"}, {"frequency_cm-1": 128, "symmetry": "T2", "allowed_in": "Raman and infrared", "gruneisen_parameter": 1.2, "slope_cm-1_per_GPa": 5.3, "kinetic_energy_and_motion": "Ca 99%"}, {"frequency_cm-1": 131, "symmetry": "A1", "allowed_in": "Raman", "gruneisen_parameter": 1.4, "slope_cm-1_per_GPa": 6.4, "kinetic_energy_and_motion": "Ca 98%"}, {"frequency_cm-1": 131, "symmetry": "T1", "allowed_in": "neither Raman nor infrared", "gruneisen_parameter": 1.2, "slope_cm-1_per_GPa": 5.6, "kinetic_energy_and_motion": "Mg 60%, Ca 40%"}, {"frequency_cm-1": 136, "symmetry": "A1", "allowed_in": "Raman", "gruneisen_parameter": 1.4, "slope_cm-1_per_GPa": 6.6, "kinetic_energy_and_motion": "Ca 96%"}, {"frequency_cm-1": 140, "symmetry": "T2", "allowed_in": "Raman and infrared", "gruneisen_parameter": 1.1, "slope_cm-1_per_GPa": 5.3, "kinetic_energy_and_motion": "Ca 92%"}, {"frequency_cm-1": 151, "symmetry": "T1", "allowed_in": "neither Raman nor infrared", "gruneisen_parameter": 1.2, "slope_cm-1_per_GPa": 6.1, "kinetic_energy_and_motion": "Ca 93%"}, {"frequency_cm-1": 152, "symmetry": "A1", "allowed_in": "Raman", "gruneisen_parameter": 1.3, "slope_cm-1_per_GPa": 6.6, "kinetic_energy_and_motion": "Ca 98%"}, {"frequency_cm-1": 158, "symmetry": "T1", "allowed_in": "neither Raman nor infrared", "gruneisen_parameter": 1.5, "slope_cm-1_per_GPa": 7.9, "kinetic_energy_and_motion": "Ca 83%, Mg 17%"}, {"frequency_cm-1": 158, "symmetry": "T2", "allowed_in": "Raman and infrared", "gruneisen_parameter": 1.8, "slope_cm-1_per_GPa": 9.5, "kinetic_energy_and_motion": "Ca 68%, Mg 30%"}, {"frequency_cm-1": 162, "symmetry": "E", "allowed_in": "Raman", "gruneisen_parameter": 1.6, "slope_cm-1_per_GPa": 9.0, "kinetic_energy_and_motion": "Mg 93%"}, {"frequency_cm-1": 176, "symmetry": "T2", "allowed_in": "Raman and infrared", "gruneisen_parameter": 1.3, "slope_cm-1_per_GPa": 7.8, "kinetic_energy_and_motion": "Ca 94%"}, {"frequency_cm-1": 178, "symmetry": "E", "allowed_in": "Raman", "gruneisen_parameter": 1.17, "slope_cm-1_per_GPa": 7.1, "kinetic_energy_and_motion": "Ca 98%"}, {"frequency_cm-1": 181, "symmetry": "T2", "allowed_in": "Raman and infrared", "gruneisen_parameter": 1.65, "slope_cm-1_per_GPa": 10.2, "kinetic_energy_and_motion": "Mg 88%"}, {"frequency_cm-1": 190, "symmetry": "T1", "allowed_in": "neither Raman nor infrared", "gruneisen_parameter": 1.54, "slope_cm-1_per_GPa": 10.0, "kinetic_energy_and_motion": "Ca 97%"}, {"frequency_cm-1": 191, "symmetry": "T2", "allowed_in": "Raman and infrared", "gruneisen_parameter": 1.61, "slope_cm-1_per_GPa": 10.5, "kinetic_energy_and_motion": "Ca 98%"}, {"frequency_cm-1": 212, "symmetry": "A1", "allowed_in": "Raman", "gruneisen_parameter": 1.57, "slope_cm-1_per_GPa": 11.4, "kinetic_energy_and_motion": "Mg 100%"}], "bulk_modulus_GPa": 29}, "structure": {"cell": {"a": 14.633}, "sites": [["Ca", "16e", 0.0969, 0.0969, 0.0969], ["Ca", "24f", 0.3094, 0, 0], ["Ca", "24g", 0.5556, 0.25, 0.25], ["Mg", "16e", 0.3273, 0.3273, 0.3273], ["Au", "16e", 0.8902, 0.8902, 0.8902]], "relaxed_in": "r²SCAN", "starting_structure": "a calculated one from the Materials Cloud three-dimensional crystals database, as copied in the data set Massive Atomic Diversity"}, "ground_state": {"method": "r²SCAN", "program": "dft", "energy_above_hull_meV_per_atom": 0, "magnetic_order": "none"}, "notes_on_the_results": {"notes": ["If it's really a metal, free electrons largely hide the infrared lines.", "A separate calculation of its harmonic spectrum, by frozen waves, found no imaginary mode at its own wavevectors."]}, "run_times": {"this_property": ["r²SCAN relaxation in a fixed cell, 3 runs (24 atoms, 5×5×5 k-mesh): from 32 s (3 steps) to 38 s (4 steps) on 16 vCPUs (AMD EPYC), summing to 1.8 min.", "r²SCAN DFPT Γ-point phonons with their ground state, 3 runs (24 atoms, 5×5×5 k-mesh): 60 to 73 min each on 16 vCPUs (AMD EPYC), summing to 3.2 h.", "Together these used 52 vCPU-hours."]}}